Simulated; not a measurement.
{"step": "SiHCl3* → SiHCl2* + Cl*", "covered_by": "PF3*, 5 in the cell, or 3.7 a nm²", "face": "Mo₃Si(110)", "about": "Part of a network of reactions for the thermal atomic layer deposition of Mo3Si on itself. The slab was cut from the crystal at rev-vdW-DF2's lattice (a = 4.891 Å), and is 6.7 Å thick, with its lowest 44% of atoms held and Si outermost. In rev-vdW-DF2 it had the lowest surface energy of 15 endings of 5 low-index faces that aren't polar, each in its smallest cell, at chemical potentials midway between those of the film's equilibria with its two neighbouring solids. In rev-vdW-DF2's tests of this slab with Cl, CO and an adatom, a finer k-mesh than the energies' moved an energy of adsorption by up to 0.008 eV (0.5%), a wider cell (where the site was the same) by 0.005 eV (0.3%), and more held layers by 0.05 eV (3.1%), where the percentages are of those energies' mean size.", "method": "Plane-wave PAW DFT in our DFT code. rev-vdW-DF2 made the structures and vibrations, from starts that learned potentials proposed, and r²SCAN+rVV10, optB88-vdW and RPBE are single points on those structures. optB88-vdW is close kin to rev-vdW-DF2, so their agreement shows little. RPBE has no dispersion, so it binds large fragments too weakly, to the slab and to each other. A star marks what is adsorbed. Energies are electronic, with no zero-point energy unless they say so. PET-MAD ran with D3 dispersion. The slab is Mo48Si24, with its lowest 32 atoms held, in a cell of 1.35 nm² by 25 Å, with a dipole correction. Its k-mesh is 2×2 shifted for structures and 3×3 shifted for energies, which are extrapolated from a Gaussian smearing of 0.2 eV. Each energy had a search for lower electronic states. rev-vdW-DF2's also tested for a magnet, and the other methods have spin only where it found one. In a bond or a structure the slab's atoms are marked (s) and the layer's (l), and z is from the slab's highest atom under the layer alone. Atoms count as bonded within 1.22 times the sum of their covalent radii plus 0.1 Å, and hollows of different stacking aren't told apart. Wavenumbers are with the slab held still, so by the reduced mass the stretch of a bond to one of its atoms is too low, by up to about half where that atom is much the lighter. The layer is held still too, so the stretch of a heavy atom's bond to one of its light atoms can be several times too low. The layer's copies are spectators, and whatever the equation names is added to them. Every structure has that same count, which stay whole on the slab but are arranged anew, and its energy is taken against the layer alone, as its own search arranged it, which needn't be the lowest way. What is added can squeeze the spectators into the rest of a small cell, which can cost more than on a wide face at this coverage. Only a metal atom that is added, bare or in a complex, may bond to spectators, and not if one of its ligands is their like. Any other bond to one counts as another species, and so as another step. Whether such a layer would form, or last at a process's temperature, isn't tested here. Each reactant and product is at its lowest found, in a cell of its own with the whole layer. But SiHCl3* was sought by landing the free molecule, so a lower form may lie behind a barrier. A path may pass through such a form, and the values still count from the given one.", "the_layer_alone_in_rev-vdW-DF2": {"copies_by_their_bonds": {"P to 1 Mo": 5}}, "search": "The learned potential PET-MAD began 18 scans and 40 guesses with the bonds half made, tried tops in 80 further arrangements of the spectators, and refined the lowest. DFT tried 1 of its lowest paths, and a lower one may exist. Moves between sites, of the spectators too, are taken to be faster than the step.", "known_errors": ["Against 15 barriers of small molecules on Ru, Rh, Ir and NiAl, derived from measurements (three are those of functionals that match molecular beams, one of them RPBE), the mean absolute error was 0.41 eV (46% of the mean size) in rev-vdW-DF2, 0.50 (55%) in r²SCAN+rVV10, 0.35 (39%) in optB88-vdW and 0.16 (18%) in RPBE. On average rev-vdW-DF2 put the 7 from the gas 0.56 eV (77%) too low, the 5 splittings on the surface 0.29 eV (31%) too low and the 3 recombinations 0.28 eV (22%) too high. In rev-vdW-DF2, 29 differences between them of over 0.2 eV (0.87 on average) were 58% off, and 86% had the right sign. So rev-vdW-DF2 missed our pass mark (0.2 eV and 25%, with differences under 50% off and 85% right in sign). RPBE met it. Trends between faces are barely tested. No measured case had a halogen, a precursor or a large ligand, or was on Mo or a silicide.", "That check is of clean faces. Among spectators only two values were checked, water's binding among O on Ru and CO's barrier to burning among O on Rh (with 0.44 of a layer, against the measured 0.5), and the mean absolute error was 0.18 eV (20% of the mean size) in rev-vdW-DF2, 0.33 (37%) in r²SCAN+rVV10, 0.18 (21%) in optB88-vdW and 0.27 (30%) in RPBE. These are too few for a pass.", "A lower arrangement may exist. A fragment that is no step's reactant has seldom had such a start.", "Of 161 random states and tops on covered faces, a search twice as long from another seed found one lower by over 0.1 eV for 29 (18%), by 1.12 eV at most, and only a higher one for 25. It found one for 1 of the 2 that had none.", "In 14 random cases with no spin in the narrower cells, VASP's r²SCAN+rVV10 gave the saddles' heights over their two ends within 0.008 eV of this program's on average (1.0% of their mean size), and 0.04 eV at worst."], "outcome": "The top is a saddle that was converged on DFT's forces, with a negative curvature along its mode. DFT relaxations from its two sides gave the structures before and after it. Those could stop at 0.05 eV/Å, so either may be a shelf and no true minimum.", "top_above_the_reactants_eV": {"covered": {"r²SCAN+rVV10": 0.77, "optB88-vdW": 0.72, "RPBE": 0.99}, "clean": {"rev-vdW-DF2": 0.01, "r²SCAN+rVV10": 0.0, "optB88-vdW": 0.02, "RPBE": 0.08}}, "top_above_the_free_molecule_eV": {"covered": {"r²SCAN+rVV10": 0.15, "optB88-vdW": -0.01, "RPBE": 1.53, "signs": "too near zero to tell"}, "clean": {"rev-vdW-DF2": -0.48, "r²SCAN+rVV10": -0.51, "optB88-vdW": -0.54, "RPBE": 0.29}}, "top_above_the_products_eV": {"covered": {"r²SCAN+rVV10": 1.21, "optB88-vdW": 0.94, "RPBE": 0.86}, "clean": {"rev-vdW-DF2": 1.02, "r²SCAN+rVV10": 0.93, "optB88-vdW": 0.92, "RPBE": 0.84}}, "reaction_energy_eV": {"covered": {"rev-vdW-DF2": -0.44, "r²SCAN+rVV10": -0.44, "optB88-vdW": -0.22, "RPBE": 0.14, "range": "0.58 eV, 187% of their mean size (0.22 eV without RPBE)", "signs": "differ, but only by RPBE's"}, "clean": {"rev-vdW-DF2": -1.01, "r²SCAN+rVV10": -0.93, "optB88-vdW": -0.89, "RPBE": -0.76}}, "rise_of_the_top_from_the_clean_face_eV": {"r²SCAN+rVV10": 0.67, "optB88-vdW": 0.53, "RPBE": 1.24, "signs": "agree"}, "rates": {"about": "By transition-state theory, at kT/h over the highest in free energy of the top and the two sides, with no tunnelling, diffusion or count of equivalent paths. Where two fragments meet, a constant is per site, and is to be multiplied by both coverages. The adsorbate's atoms vibrate harmonically on a rigid slab, with imaginary modes and those under 50 cm⁻¹ raised to that, which understates the entropy of what is loosely bound. They leave out the layer's own vibrations and the entropy of its arrangements.", "°C": [200, 300, 400], "forward": {"rev-vdW-DF2_zero_point_change_to_the_top_eV": -0.03, "rev-vdW-DF2_prefactor_over_the_top_at_300_°C_per_s": "5.3e+11", "log10_rate_constant_per_s": {"rev-vdW-DF2": [5.1, 6.2, 7.1], "r²SCAN+rVV10": [3.9, 5.2, 6.2], "optB88-vdW": [4.3, 5.6, 6.6], "RPBE": [1.4, 3.3, 4.5], "range": [3.7, 2.9, 2.6], "range_without_RPBE": [1.2, 1.0, 0.9]}}, "backward": {"rev-vdW-DF2_zero_point_change_to_the_top_eV": 0.02, "rev-vdW-DF2_prefactor_over_the_top_at_300_°C_per_s": "5.9e+12", "log10_rate_constant_per_s": {"rev-vdW-DF2": [0.8, 2.9, 4.4], "r²SCAN+rVV10": [-0.4, 1.9, 3.5], "optB88-vdW": [2.5, 4.3, 5.6], "RPBE": [3.4, 5.0, 6.2], "range": [3.8, 3.1, 2.7], "range_without_RPBE": [2.9, 2.4, 2.1]}}, "from_the_gas": {"about": "Of an ideal gas that is trapped at every collision, and then either leaves or takes this step, on 15 sites a nm². It assumes a free way to where the path begins, which may be a ready hole in the layer, so the real chance may be orders of magnitude lower.", "collisions_per_site_and_s_at_10_Pa": [6900.0, 6300.0, 5800.0], "log10_chance_per_collision_if_the_way_in_is_free": {"rev-vdW-DF2": [-5.8, -5.5, -5.2], "r²SCAN+rVV10": [-6.3, -5.8, -5.5], "optB88-vdW": [-4.6, -4.4, -4.3], "RPBE": [-21.0, -18.0, -15.8], "range": [16.4, 13.6, 11.5], "range_without_RPBE": [1.7, 1.4, 1.2]}}}, "in_rev-vdW-DF2": {"apart": {"SiHCl3*": "no bond to the slab", "Cl*": "Cl to 1 Mo and 1 Si", "SiHCl2*": "Si to 3 Mo and 1 Si; H to 1 Mo"}, "along_the_path": {"before": {"eV_against_the_top_on_the_structures_mesh": -0.65, "parting_Cl1–Si2_Å": 2.05, "bonded": "no bond to the slab"}, "top": {"eV_against_the_top_on_the_structures_mesh": 0.0, "parting_Cl1–Si2_Å": 2.28, "bonded": "Cl to 1 Mo; Si to 1 Si"}, "after": {"eV_against_the_top_on_the_structures_mesh": -0.69, "parting_Cl1–Si2_Å": 3.31, "bonded": "Cl to 1 Mo (×2); Si to 1 Si"}}, "at_the_top": {"bonds_to_the_slab_Å": {"Cl1–Mo(s)": [2.62], "Si2–Si(s)": [2.81]}, "own_bonds_Å": {"Cl1–Si2": 2.28, "Si2–H3": 1.5, "Si2–Cl4": 2.08, "Si2–Cl5": 2.1}, "bader_charge_e": -0.24, "bader_charges_e": {"Cl1": -0.63, "Si2": 2.39, "H3": -0.6, "Cl4": -0.7, "Cl5": -0.7}, "work_function_eV": {"the_layer_alone": 5.36, "with_it": 5.5}, "wavenumbers_cm-1": "78i 36 60 75 95 123 157 209 229 283 455 487 669 719 1989", "to_the_nearest_spectators_Å": ["Cl1–F(l) 2.92", "Cl1–F(l) 3.22", "Cl4–F(l) 3.36"], "structure_Å": "Cl1 0.00 0.00 1.97; Si2 0.95 -2.01 2.45; H3 0.20 -3.01 1.62; Cl4 0.07 -2.05 4.33; Cl5 2.86 -2.72 2.95; Mo(s) 0.44 0.67 -0.52; Si(s) 2.15 -1.23 0.03; F(l) 2.54 1.07 2.94; F(l) 0.36 3.05 2.95; F(l) -2.91 -2.05 2.78"}}, "notes": ["SiHCl3* is bound differently on the clean face (H to 1 Mo), so the two faces' values are of unlike states.", "On the clean face, the reactants are still whole on both sides of the saddle, so it only changes how they're bound.", "In RPBE the reactant lies above the free molecule at this structure, so barriers and rates from that state mean little there."], "doubts": ["The barrier to getting through the layer from the gas has no estimate here, and may be what limits this step."], "run_times": ["a search for a fragment's layers with the learned potential PET-MAD (120 atoms): 2,661 s on 16 vCPUs (AMD EPYC).", "anneals by molecular dynamics, and relaxations with a learned potential, and not DFT (92 atoms): 115 s on one shared H100.", "relaxations with a learned potential, and not DFT (92 atoms): 2 s on one shared H100.", "rev-vdW-DF2 relaxation of a slab in our DFT code, 5 runs (92 atoms): 112 to 126 s each on 16 vCPUs (AMD EPYC, Intel Xeon).", "rev-vdW-DF2 single point on a slab in our DFT code, with a search for lower electronic states, 4 runs (92 to 97 atoms): 53 to 733 s each on 16 vCPUs (AMD EPYC, Intel Xeon).", "a search for a fragment's poses with the learned potential PET-MAD (77 atoms): 608 s on 16 vCPUs (AMD EPYC).", "a search for a step's saddles with the learned potential PET-MAD, 2 runs (77 to 97 atoms): 1,051 to 2,410 s each on 16 vCPUs (AMD EPYC).", "a search for a fragment's poses among spectators with the learned potential PET-MAD (97 atoms): 442 s on 16 vCPUs (AMD EPYC).", "rev-vdW-DF2 search for a saddle and its ends in our DFT code, with the learned potential PET-MAD choosing the steps, 2 runs (97 atoms): 1,086 to 4,646 s each on 16 vCPUs (AMD EPYC, Intel Xeon).", "r²SCAN+rVV10 single point on a slab in our DFT code, with a search for lower electronic states, 2 runs (92 to 97 atoms): 247 to 255 s each on 16 vCPUs (AMD EPYC, Intel Xeon).", "optB88-vdW single point on a slab in our DFT code, with a search for lower electronic states, 2 runs (92 to 97 atoms): 161 to 302 s each on 16 vCPUs (Intel Xeon).", "RPBE single point on a slab in our DFT code, with a search for lower electronic states, 2 runs (92 to 97 atoms): 54 to 141 s each on 16 vCPUs (AMD EPYC, Intel Xeon).", "rev-vdW-DF2 relaxation of a held top in our DFT code, with the learned potential PET-MAD choosing the steps (97 atoms): 93 s on 16 vCPUs (Intel Xeon).", "rev-vdW-DF2 force constants of an adsorbate by finite differences in our DFT code (97 atoms): 519 s on 16 vCPUs (AMD EPYC)."]}